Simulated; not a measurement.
{"formula": "BaP3", "space_group": "C2/m", "property": "quasiparticle band gap", "method": {"name": "G₀W₀ from r²SCAN, without phonons or spin–orbit coupling, but for the values that name the coupling", "program": "dft", "known_error": "In our tests on 44 semiconductors without heavy atoms, none an oxide, G₀W₀ from r²SCAN missed the measured band gap by 0.15 eV on average, and was more often too wide."}, "notes": ["For the gap with spin–orbit coupling, each band edge is moved as the coupling moves it in r²SCAN.", "The DFT code gives the quasiparticle levels, and our own scripts extrapolate them in plane waves and k-points and interpolate them onto a denser mesh of k-points.", "Coordinates of k are in the reciprocal axes of the conventional cell."], "structure": {"cell": {"a": 11.673, "b": 7.664, "c": 4.764, "beta": 112.63}, "sites": [["Ba", "4i", 0.1729, 0, 0.3139], ["P", "4i", 0.4079, 0, 0.0194], ["P", "8j", 0.0839, 0.2669, 0.7095]], "relaxed_in": "r²SCAN+rVV10", "starting_structure": "a calculated one from the Materials Project"}, "values": {"band_gap_eV": 1.31, "gap_type": "indirect", "valence_top_at": "near k = (0.17, 0, 0.39)", "conduction_bottom_at": "near k = (0.24, 0, −0.05)", "least_direct_gap_eV": 1.46, "least_direct_gap_at": "Γ", "numerical_error_eV": 0.06, "quasiparticle_weight_at_valence_top": 0.75, "quasiparticle_weight_at_conduction_bottom": 0.78, "gap_between_the_same_states_in_r²SCAN_eV": 0.79, "gap_between_the_same_states_with_bare_exchange_eV": 5.9, "band_gap_with_spin_orbit_eV": 1.3, "least_direct_gap_with_spin_orbit_eV": 1.46}, "ground_state": {"method": "r²SCAN+rVV10", "program": "dft", "energy_above_hull_meV_per_atom": 0, "band_gap_eV": 0.76, "magnetic_order": "none"}, "notes_on_the_results": {"notes": ["G₀W₀ starts from r²SCAN without rVV10, whose gap on this structure is 0.79 eV.", "On 64 k-points, with the screening and the empty bands cut off at 100 eV, G₀W₀'s gap is an unconverged 1.23 eV. Extrapolating the mesh, from 32 and 64 points, changes that by −0.01 eV. Extrapolating the basis, by runs with harder PAW files and cutoffs of up to 260 eV on a coarser mesh, and by a remainder that is fitted to higher cutoffs in small cells, changes it by +0.09 eV. An edge lies between the mesh's points, where the correction is interpolated. The numerical error is about ±0.06 eV, mostly from the basis.", "Spin–orbit coupling changes r²SCAN's gap by under 0.02 eV."]}, "run_times": {"this_property": ["G₀W₀@r²SCAN quasiparticle energies with their ground state, 4 runs (8 atoms): from 8 s (4 k-points, 472 bands, 100 eV screening cutoff) to 38 s (4 k-points, 972 bands, 165 eV screening cutoff) on 4 vCPUs (AMD EPYC), summing to 89 s.", "G₀W₀@r²SCAN quasiparticle energies with their ground state, 2 runs (8 atoms): 19 s (64 k-points, 472 bands, 100 eV screening cutoff) and 32 s (4 k-points, 1,898 bands, 260 eV screening cutoff) on 16 vCPUs (AMD EPYC).", "r²SCAN+rVV10 single point with band energies, 2 runs (8 atoms, 120 k-points): 8 s (bands at 4 k-points) and 10 s (bands at 18 k-points) on 4 vCPUs (AMD EPYC).", "r²SCAN single point, 2 runs (8 atoms): 3 s (45 k-points) and 5 s (192 k-points) on 4 vCPUs (AMD EPYC).", "r²SCAN single point with band energies (8 atoms, 120 k-points, bands at 188 k-points): 5 s on 16 vCPUs (AMD EPYC).", "r²SCAN single point with band energies, 3 runs (8 atoms, 120 k-points): from 4 s (bands at 17 k-points) to 5 s (bands at 15 k-points) on 4 vCPUs (AMD EPYC), summing to 14 s.", "r²SCAN+SOC single point with band energies (8 atoms, 80 k-points, with a search for the band edges over many further k-points): 13 s on 16 vCPUs (AMD EPYC).", "r²SCAN single point with band energies (8 atoms, 120 k-points, bands at 4 k-points): 7 s on 4 vCPUs (AMD EPYC).", "Together these used 27 vCPU-minutes."]}}